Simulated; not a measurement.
{"material": "amorphous SiO₂/largely crystalline HfO₂ with an oxide layer of Pm, at 3.6×10¹⁴ cations/cm²", "family": "thinner and thicker dipole layers between amorphous silica and largely crystalline hafnia", "design": {"dopant": "Pm", "codopant": null, "share": 50, "cations": 4}, "added_cations_1e14_per_cm2": {"Pm": 3.63}, "method": "Learned potentials made this structure. NEP89 quenched the two films, and PET-MAD relaxed them, and then, with every mass set to 25 u, melted the middle of the stack at 5000 K, held it at 3200 K for 4.5 ps, cooled it to 1400 K in 9 ps and then to 100 K, and relaxed it. r²SCAN in our DFT code at 500 eV (PAW, Γ point, dipole correction) then relaxed it for up to 12 steps, towards 0.12 eV/Å. Atoms tagged 0 stayed where the potentials put them, and those tagged 2 moved as one body. The undoped stacks' and crystalline oxides' values were calculated beforehand in our DFT code, with the same PAW files. A threshold shift is the vacuum step of a blank, which is the same stack with a layer of HfO₂, less this stack's. The learned potential is poor for open 4f shells, so it melted La in place of Pm, and only the DFT relaxation tells the two apart. There Pm is trivalent, with its 4f electrons held in the core, so their levels are left out of the gap. The blank's layer has as many cations as this one. What HSE06 adds to the blank is taken from a blank with eight. No cell was tested for whether bonds still join the silica to the hafnia.", "check_against_measurements": "At this dose the method failed its check. With La, Al and Y, mean shifts from the blank were 0.165 V off, where predicting no shift gives 0.166, though the three came out in the measured order. From the stack with no layer, which wasn't the check's zero, they were 0.05 V off. The measured values were interpolated or scaled from other doses, and the other elements and quantities are unchecked at this one. No measured shift was compared for Pm.", "limits": "There is no silicon channel, gate metal or fixed charge, and the layer was put at the interface by hand. The potentials have no explicit long-range electrostatics. PET-MAD's energies favour large dipoles more than r²SCAN's do, so it probably exaggerates differences between layers. The slab's free faces can set its gap. The melt's height is fixed by an assumed volume for each oxide, which the added thickness mostly repeats.", "note": "This is one small glass. Its step scatters from glass to glass by 0.6 to 1.2 V, depending on the layer, so only the mean of many is a prediction. A state's shares are as our DFT code divides it among the atoms, and another division would give other shares.", "caution": "Some of these results are doubtful; see the notes after them.", "zero_of_the_shifts": "The blank only adds HfO₂ to HfO₂, which should shift nothing, yet its vacuum step lies 0.21 ± 0.05 V from that of the stack with no layer, for an unknown cause. So the zero of these shifts is unsure by about that much, and those from the blank were mostly more negative than the measured ones.", "threshold_shift_of_all_cells_V": {"mean": -0.421, "standard_error": 0.082, "cells": 128, "mean_from_the_stack_with_no_layer": -0.207}, "r2SCAN": {"vacuum_step_hafnia_less_silica_eV": -1.14, "slab_gap_eV": 4.07, "highest_filled_state_shares": {"Si": 0.02, "O": 0.95, "Hf": 0.0, "Pm": 0.02}, "lowest_empty_state_shares": {"Si": 0.0, "O": 0.41, "Hf": 0.58, "Pm": 0.01}, "threshold_shift_V": -0.391, "largest_force_left_eV_per_angstrom": 0.089, "dopants": {"Pm": {"effective_coordination_number": 4.83, "oxygen_bond_angstrom": 2.364, "share_of_its_oxygens_on_Si": 0.33, "share_of_its_oxygens_on_Hf": 0.78}}, "Si_O_Si_bridges": 46, "oxygens_on_one_Si": 5, "O_O_bonds": 0}, "structure_from_the_learned_potentials": {"cell_angstrom": [10.5, 10.5, 28.0], "elements": "Si O O Si O O O O O O O O O O Si O O O O Si O Si O Si O O O Si O O Si O Si Si O O O O O Si O O Si Si Si Si Si O O O O O O Si Si O O O Si Si Si Si O O O O O O Si Si O O O O Hf O O Hf Hf O O Hf O O O O O Hf Hf O O Hf Hf O O Hf O O O O O Hf O O O Hf Hf Hf O O Hf O O O Hf O O O O O O O O Hf O Hf Hf Hf Hf O O O O O O O O Hf Hf Hf Hf O O O O Pm O O Pm O O Pm O Pm", "tags": "1001111100110100100000001010110110011001000101000001100100111100111110012212212222211111122211212111212122211212122211221122112121112212122211111111111111", "positions_angstrom": [[5.644, 5.13, 9.945], [6.033, 1.217, 6.394], [3.886, 8.082, 8.71], [4.848, 5.38, 12.146], [1.242, 0.753, 11.859], [8.785, 6.174, 12.256], [10.188, 0.436, 9.818], [6.991, 4.31, 10.041], [4.447, 2.524, 8.12], [1.002, 2.716, 5.357], [2.671, 2.602, 12.856], [7.189, 1.78, 10.652], [8.086, 0.843, 8.079], [1.443, 7.887, 9.806], [3.244, 1.565, 8.65], [6.092, 9.52, 7.926], [8.743, 3.46, 11.857], [9.304, 9.105, 8.128], [6.905, 5.936, 6.122], [1.547, 9.244, 5.96], [5.449, 5.414, 8.372], [9.769, 4.477, 8.589], [0.288, 3.91, 7.489], [2.596, 6.413, 6.084], [6.486, 10.457, 12.452], [10.462, 9.365, 5.681], [7.922, 9.826, 10.264], [6.982, 0.121, 7.096], [5.566, 4.807, 13.451], [4.48, 4.365, 10.876], [2.14, 1.703, 5.972], [5.717, 6.346, 11.088], [3.438, 7.78, 13.181], [4.805, 9.402, 8.897], [7.857, 9.764, 6.028], [9.014, 3.137, 9.171], [2.414, 8.504, 12.161], [8.753, 5.523, 7.899], [1.642, 5.239, 5.486], [2.665, 1.512, 11.7], [5.622, 3.816, 6.221], [9.032, 7.354, 6.065], [8.516, 5.862, 6.335], [7.641, 0.442, 11.403], [4.952, 2.414, 6.57], [10.395, 0.075, 11.398], [9.152, 8.893, 6.493], [4.192, 6.049, 6.064], [2.104, 0.169, 5.42], [2.278, 7.878, 5.378], [9.487, 4.816, 5.474], [2.821, 1.943, 10.149], [10.429, 8.976, 11.659], [5.515, 5.344, 6.737], [2.284, 7.912, 8.461], [5.226, 9.428, 10.447], [2.138, 6.531, 7.638], [2.01, 1.713, 7.608], [8.898, 10.332, 9.052], [1.123, 7.915, 11.372], [10.064, 5.347, 11.703], [8.022, 3.176, 10.46], [3.814, 0.082, 8.488], [1.738, 9.137, 7.564], [10.251, 5.126, 10.05], [9.062, 0.623, 12.2], [3.572, 6.226, 12.722], [3.873, 0.47, 12.056], [5.014, 9.868, 11.966], [0.465, 4.179, 5.899], [3.65, 2.209, 5.622], [4.806, 8.659, 13.037], [7.512, 10.19, 22.577], [2.264, 3.179, 22.594], [7.034, 8.285, 17.79], [2.264, 10.183, 22.582], [4.707, 6.676, 22.643], [3.515, 8.504, 18.563], [6.136, 3.179, 21.103], [9.951, 3.183, 22.64], [7.511, 3.186, 22.57], [0.891, 10.184, 21.11], [9.953, 6.686, 22.634], [0.852, 6.618, 19.035], [8.973, 4.712, 15.24], [6.482, 1.839, 16.71], [6.404, 3.273, 19.012], [2.661, 1.974, 14.803], [7.468, 1.644, 18.363], [2.264, 6.686, 22.593], [4.708, 3.174, 22.638], [0.893, 3.185, 21.119], [2.125, 4.976, 18.498], [0.56, 2.774, 14.976], [10.277, 4.934, 20.825], [1.263, 8.81, 15.41], [2.3, 8.431, 20.631], [0.136, 4.359, 12.913], [9.245, 2.212, 17.626], [2.846, 7.71, 14.662], [7.548, 8.433, 20.626], [5.49, 3.488, 15.023], [10.275, 8.435, 20.819], [1.923, 8.338, 17.297], [2.303, 4.936, 20.638], [8.806, 8.434, 22.208], [3.556, 1.426, 22.216], [10.464, 1.212, 16.273], [0.825, 6.462, 11.94], [7.55, 4.941, 20.621], [2.74, 1.733, 18.621], [4.707, 10.176, 22.641], [6.359, 6.575, 18.908], [9.953, 10.184, 22.633], [8.803, 1.434, 22.204], [7.547, 1.434, 20.619], [8.939, 7.342, 17.849], [3.374, 3.845, 15.221], [10.276, 1.437, 20.82], [5.02, 1.427, 20.819], [0.748, 10.178, 19.076], [1.166, 3.206, 19.026], [5.025, 4.93, 20.828], [3.556, 8.426, 22.216], [1.982, 1.575, 16.831], [5.339, 4.93, 18.324], [8.803, 4.934, 22.208], [0.102, 8.473, 18.349], [6.138, 10.18, 21.108], [9.045, 1.211, 14.905], [0.051, 7.386, 14.769], [1.5, 0.154, 14.757], [2.3, 1.439, 20.631], [5.024, 8.428, 20.825], [5.068, 8.489, 17.48], [7.513, 6.685, 22.587], [0.975, 5.086, 16.861], [0.894, 6.684, 21.116], [6.142, 6.68, 21.113], [3.559, 4.927, 22.221], [9.137, 3.107, 13.925], [3.704, 3.532, 18.387], [7.191, 10.159, 18.53], [3.694, 6.246, 18.463], [10.268, 9.645, 16.634], [8.358, 6.832, 14.33], [4.621, 1.562, 14.823], [3.652, 10.461, 18.756], [9.379, 4.906, 17.587], [7.14, 2.72, 14.155], [5.998, 4.77, 16.504], [6.798, 0.376, 15.049], [7.307, 8.526, 15.819], [1.532, 5.223, 14.526]]}, "structure_after_r2SCAN": {"cell_angstrom": [10.5, 10.5, 28.0], "elements": "Si O O Si O O O O O O O O O O Si O O O O Si O Si O Si O O O Si O O Si O Si Si O O O O O Si O O Si Si Si Si Si O O O O O O Si Si O O O Si Si Si Si O O O O O O Si Si O O O O Hf O O Hf Hf O O Hf O O O O O Hf Hf O O Hf Hf O O Hf O O O O O Hf O O O Hf Hf Hf O O Hf O O O Hf O O O O O O O O Hf O Hf Hf Hf Hf O O O O O O O O Hf Hf Hf Hf O O O O Pm O O Pm O O Pm O Pm", "tags": "1001111100110100100000001010110110011001000101000001100100111100111110012212212222211111122211212111212122211212122211221122112121112212122211111111111111", "positions_angstrom": [[5.728, 5.171, 9.926], [6.033, 1.217, 6.394], [3.886, 8.082, 8.71], [4.978, 5.435, 12.102], [1.244, 0.87, 11.875], [8.908, 6.174, 12.336], [10.201, 0.441, 9.825], [7.13, 4.446, 10.051], [4.447, 2.524, 8.12], [1.002, 2.716, 5.357], [2.827, 2.725, 12.745], [7.262, 1.915, 10.75], [8.086, 0.843, 8.079], [1.443, 7.941, 9.8], [3.244, 1.565, 8.65], [6.092, 9.52, 7.926], [8.985, 3.635, 11.78], [9.304, 9.105, 8.128], [6.905, 5.936, 6.122], [1.547, 9.244, 5.96], [5.449, 5.414, 8.372], [9.769, 4.477, 8.589], [0.288, 3.91, 7.489], [2.596, 6.413, 6.084], [6.514, 10.553, 12.462], [10.462, 9.365, 5.681], [7.914, 9.902, 10.271], [6.982, 0.121, 7.096], [5.815, 4.957, 13.358], [4.644, 4.352, 10.888], [2.14, 1.703, 5.972], [5.728, 6.44, 10.995], [3.552, 7.778, 13.112], [4.805, 9.402, 8.897], [7.857, 9.764, 6.028], [9.041, 3.125, 9.151], [2.486, 8.502, 12.135], [8.753, 5.523, 7.899], [1.642, 5.239, 5.486], [2.699, 1.557, 11.686], [5.622, 3.816, 6.221], [9.032, 7.354, 6.065], [8.516, 5.862, 6.335], [7.676, 0.522, 11.41], [4.952, 2.414, 6.57], [10.433, 0.122, 11.411], [9.152, 8.893, 6.493], [4.192, 6.049, 6.064], [2.104, 0.169, 5.42], [2.278, 7.878, 5.378], [9.487, 4.816, 5.474], [2.83, 1.952, 10.135], [10.506, 9.03, 11.691], [5.515, 5.344, 6.737], [2.284, 7.912, 8.461], [5.254, 9.499, 10.435], [2.138, 6.531, 7.638], [2.01, 1.713, 7.608], [8.912, 10.344, 9.051], [1.162, 7.931, 11.373], [10.117, 5.3, 11.677], [8.118, 3.275, 10.476], [3.814, 0.082, 8.488], [1.738, 9.137, 7.564], [10.292, 5.159, 10.002], [9.088, 0.637, 12.227], [3.654, 6.208, 12.682], [3.873, 0.48, 12.08], [5.059, 9.924, 11.958], [0.465, 4.179, 5.899], [3.65, 2.209, 5.622], [4.903, 8.662, 12.963], [8.234, 10.574, 22.327], [2.986, 3.563, 22.344], [7.575, 8.657, 17.601], [2.987, 10.568, 22.332], [5.43, 7.06, 22.393], [4.025, 8.867, 18.268], [6.859, 3.563, 20.853], [10.674, 3.567, 22.39], [8.234, 3.57, 22.32], [1.614, 10.568, 20.86], [10.676, 7.07, 22.384], [1.511, 7.005, 18.813], [9.317, 4.937, 15.258], [6.849, 2.173, 16.53], [7.04, 3.705, 18.766], [3.036, 2.145, 14.668], [7.919, 2.003, 18.138], [2.986, 7.07, 22.343], [5.43, 3.558, 22.388], [1.616, 3.57, 20.869], [2.693, 5.333, 18.22], [0.905, 3.01, 14.933], [10.999, 5.318, 20.575], [1.521, 9.008, 15.226], [3.022, 8.816, 20.381], [0.37, 4.387, 12.864], [9.707, 2.565, 17.498], [3.019, 7.712, 14.61], [8.271, 8.818, 20.376], [5.824, 3.686, 14.944], [10.997, 8.819, 20.569], [2.392, 8.704, 17.056], [3.026, 5.32, 20.388], [9.529, 8.818, 21.958], [4.278, 1.811, 21.966], [10.889, 1.467, 16.206], [0.886, 6.466, 11.888], [8.272, 5.326, 20.372], [3.343, 2.077, 18.355], [5.429, 10.56, 22.391], [6.967, 6.936, 18.67], [10.675, 10.568, 22.384], [9.525, 1.818, 21.955], [8.269, 1.819, 20.369], [9.479, 7.611, 17.678], [3.701, 4.033, 15.043], [10.998, 1.821, 20.571], [5.743, 1.811, 20.569], [1.402, 10.539, 18.83], [1.793, 3.571, 18.793], [5.748, 5.314, 20.578], [4.278, 8.81, 21.966], [2.417, 1.818, 16.672], [5.882, 5.326, 18.098], [9.526, 5.318, 21.958], [0.636, 8.807, 18.218], [6.86, 10.564, 20.858], [9.374, 1.445, 14.902], [0.289, 7.583, 14.619], [1.84, 0.35, 14.627], [3.022, 1.823, 20.381], [5.746, 8.812, 20.575], [5.62, 8.802, 17.24], [8.236, 7.069, 22.337], [1.425, 5.422, 16.679], [1.617, 7.069, 20.866], [6.865, 7.064, 20.863], [4.281, 5.311, 21.971], [9.438, 3.322, 13.951], [4.296, 3.888, 18.086], [7.608, 10.518, 18.423], [4.256, 6.617, 18.192], [10.642, 9.901, 16.535], [8.678, 7.006, 14.348], [4.98, 1.725, 14.713], [4.254, 10.822, 18.452], [9.868, 5.244, 17.496], [7.439, 2.896, 14.003], [6.417, 5.119, 16.255], [7.16, 0.666, 14.89], [7.811, 8.92, 15.63], [1.782, 5.33, 14.391]]}, "notes_on_the_results": {"known_limit": "Where our DFT code holds a lanthanide's 4f shell in the core, it uses pslibrary's PAW files with an added f projector. That projector was set by agreement with VASP, so a repeat in VASP isn't wholly independent. "}, "run_times": ["melt and quench of 2 cells with the learned potential PET-MAD, 64 runs (154 atoms): 2,827 to 5,290 s each on 4 vCPUs (AMD EPYC).", "r²SCAN relaxation in our DFT code, 128 runs (154 atoms): 116 to 854 s each on 16 vCPUs (AMD EPYC, Intel Xeon).", "HSE06 single point in our DFT code, 4 runs (154 atoms): 492 to 603 s each on 16 vCPUs (AMD EPYC)."]}